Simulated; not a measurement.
{"formula": "Cr(SO4)F", "space_group": "C2/c", "property": "band gap and magnetic moments under pressure", "method": {"name": "r²SCAN+U (U = 1 eV on Cr), from cells of slightly less and more volume with the shape and atoms relaxed, at 0 K", "program": "dft", "known_error": "In our tests of r²SCAN on nine mostly stiff crystals without moments, the gap's dE/d ln V was on average 1.0 eV from the measured one and its dE/dP 7 meV per GPa, though a soft crystal's error per GPa can be many times that, and those tests say nothing of a magnet's slopes."}, "notes": ["The remaining notes are on the crystal's structure and ground state.", "In our tests on oxides, the gap in r²SCAN with a U missed measured ones by 0.5 eV on average, and was about as often too wide as too narrow.", "r²SCAN+U can choose the wrong magnetic order, or give one to a crystal that really has none."], "caution": "The crystal's structure or ground state is in some doubt; see the notes after the results.", "values": {"gap_slope_with_pressure_meV_per_GPa": 37.0, "gap_slope_with_log_volume_eV": -2.26, "least_direct_gap_slope_with_log_volume_eV": -3.57, "log_moment_slope_with_log_volume": 0.04, "hydrostatic_bulk_modulus_GPa": 61.0}, "structure": {"cell": {"a": 7.241, "b": 7.049, "c": 7.232, "beta": 119.74}, "sites": [["Cr", "4c", 0.25, 0.25, 0], ["S", "4e", 0, 0.1339, 0.25], ["O", "8f", 0.0982, 0.2609, 0.1619], ["O", "8f", 0.1642, 0.0163, 0.4221], ["F", "4e", 0, 0.6636, 0.25]], "relaxed_in": "r²SCAN+U (U = 1 eV on Cr)", "starting_structure": "a calculated one, made by putting other elements into a structure from the Materials Project or the Crystallography Open Database and relaxing it with the learned potential PET-OMat"}, "ground_state": {"method": "r²SCAN+U", "program": "dft", "energy_above_hull_meV_per_atom": 0, "band_gap_eV": 3.11, "magnetic_order": "antiferromagnetic"}, "notes_on_the_results": {"notes": ["With 2% less and more volume (steps of 0.02 in ln V), and the shape and atoms relaxed, in the same magnetic order, the pressure changes by +1.31 and −1.13 GPa, which is a bulk modulus of 61.0 GPa. Each 1% of volume changes a by 0.05%, b by 0.73% and c by 0.20%, and the angles too.", "The r²SCAN+U gap changes by +43 meV when squeezed and by −47 meV when stretched, so dE/d ln V is −2.26 eV and dE/dP is 37.0 meV per GPa.", "The least direct gap changes by +69 meV when squeezed and by −74 meV when stretched, so its dE/d ln V is −3.57 eV and its dE/dP is 58.6 meV per GPa.", "The integral of the spin density's size, which is 0.44 μB per atom, changes by −0.09% when squeezed and by +0.08% when stretched, so d ln m/d ln V is 0.04.", "The remaining notes are on the crystal's structure and ground state.", "In rougher runs, whose k-points may differ, another magnetic order has nearly the lowest one's energy, and a gap in r²SCAN+U that is about 0.4 eV narrower."]}, "run_times": {"this_property": ["r²SCAN+U relaxation in a fixed cell, 7 runs (14 atoms, 243 k-points, spin-polarised): from 25 s (3 steps) to 53 s (5 steps) on 16 vCPUs, summing to 4.5 min.", "r²SCAN+U single point with band energies, 3 runs (14 atoms, 243 k-points, bands at 70 k-points, spin-polarised): 17 to 20 s each on 16 vCPUs (AMD EPYC), summing to 56 s.", "Together these used 87 vCPU-minutes."]}}